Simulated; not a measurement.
{"material": "amorphous SiO₂/largely crystalline HfO₂ with an oxide layer of 75% Lu and 25% Gd", "family": "dipole layers between amorphous silica and largely crystalline hafnia", "design": {"dopant": "Lu", "codopant": "Gd", "share": 25}, "added_cations_1e14_per_cm2": {"Gd": 1.81, "Lu": 5.44}, "method": "Learned potentials made this structure. NEP89 quenched the two films, and PET-MAD relaxed them, and then, with every mass set to 25 u, melted the middle of the stack at 5000 K, held it at 3200 K for 4.5 ps, cooled it to 1400 K in 9 ps and then to 100 K, and relaxed it. r²SCAN in VASP at 420 eV (PAW, Γ point, dipole correction) then relaxed it for up to 12 steps, towards 0.12 eV/Å. Atoms tagged 0 stayed where the potentials put them, and those tagged 2 moved as one body. A threshold shift is the vacuum step of a blank, which is the same stack with a layer of HfO₂, less this stack's. The learned potential is poor for open 4f shells, so it melted Y in place of Gd, and only the DFT relaxation tells the two apart. There Gd is trivalent, with its 4f electrons held in the core, so their levels are left out of the gap. Our DFT code has no PAW file of Eu, Gd or Yb with 4f in the core, so VASP calculated these cells. The undoped ones are our DFT code's.", "check_against_measurements": "This method missed its check: for six elements, differences between mean shifts were 0.32 V off, where 0.25 was allowed and predicting no change gives 0.44. That supports a large change's direction, and not its size. The other quantities are unchecked. Measured with Gd alone, in other stacks: about −0.35 V from a cap of unknown dose, though +0.11 V without the gate's silicon overlayer (Caraveo-Frescas et al., Applied Physics Letters, 2012). No measured shift was compared for Lu.", "limits": "There is no silicon channel, gate metal or fixed charge, and the layer was put at the interface by hand. The potentials have no explicit long-range electrostatics. PET-MAD's energies favour large dipoles more than r²SCAN's do, so it probably exaggerates differences between layers. The slab's free faces can set its gap. The melt's height is fixed by an assumed volume for each oxide, which the added thickness mostly repeats.", "note": "This is one small glass. Its step scatters from glass to glass by 0.6 to 1.2 V, depending on the layer, so only the mean of many is a prediction. A state's shares are of its weight inside VASP's PAW spheres, and another division would give other shares.", "zero_of_the_shifts": "The blank only adds HfO₂ to HfO₂, which should shift nothing, yet its vacuum step lies 0.26 ± 0.05 V from that of the stack with no layer, for an unknown cause. So the zero of these shifts is unsure by about that much, and those from the blank were mostly more negative than the measured ones.", "threshold_shift_of_all_cells_V": {"mean": -0.373, "standard_error": 0.072, "cells": 128, "mean_from_the_stack_with_no_layer": -0.108}, "r2SCAN": {"vacuum_step_hafnia_less_silica_eV": -1.48, "slab_gap_eV": 4.224, "highest_filled_state_shares": {"O": 0.91, "Si": 0.0, "Hf": 0.03, "Gd": 0.02, "Lu": 0.04}, "lowest_empty_state_shares": {"O": 0.14, "Si": 0.0, "Hf": 0.85, "Gd": 0.01, "Lu": 0.0}, "threshold_shift_V": -0.523, "largest_force_left_eV_per_angstrom": 0.191, "dopants": {"Gd": {"effective_coordination_number": 5.21, "oxygen_bond_angstrom": 2.329, "share_of_its_oxygens_on_Si": 0.15, "share_of_its_oxygens_on_Hf": 0.77}, "Lu": {"effective_coordination_number": 5.16, "oxygen_bond_angstrom": 2.177, "share_of_its_oxygens_on_Si": 0.39, "share_of_its_oxygens_on_Hf": 0.7}}, "Si_O_Si_bridges": 41, "oxygens_on_one_Si": 14, "O_O_bonds": 0}, "structure_from_the_learned_potentials": {"cell_angstrom": [10.5, 10.5, 30.0], "elements": "O O Si O Si Si Si O O O O Si O O O O O O O Si O Si O Si O Si Si O O Si O Si O O O O O Si O O Si O Si Si O O Si O O O O Si Si O O O Si O Si O O O O O O O O Si O Si Si O Hf O O Hf O Hf O O Hf O Hf O O O O O Hf Hf O O Hf O O O O Hf O O Hf O O O O O O O Hf Hf O O O O Hf O Hf O Hf Hf O O Hf Hf Hf O O Hf O O Hf O Hf O O O O Hf O Hf O O O O O O Gd Lu O Lu O O O Lu O O O O Lu Gd Lu Lu O O", "tags": "01110001101101101001010101101101101111000100010111111011000110001001110122111111122221211221121121211211112212212122222112221121222221112211212111111111111111111111", "positions_angstrom": [[1.367, 3.552, 9.334], [8.257, 5.762, 12.723], [6.817, 4.96, 9.84], [2.055, 8.152, 16.53], [2.68, 0.043, 7.539], [1.785, 3.06, 7.838], [7.221, 2.867, 6.223], [3.332, 10.406, 12.197], [8.207, 1.115, 10.922], [1.906, 1.447, 7.771], [5.63, 0.624, 11.078], [3.02, 8.835, 12.232], [5.672, 4.278, 8.926], [1.296, 5.463, 15.738], [3.86, 6.131, 14.805], [3.459, 10.0, 8.885], [3.46, 3.593, 14.923], [0.466, 3.497, 6.913], [2.461, 7.602, 8.865], [9.594, 1.283, 11.728], [6.526, 1.433, 5.822], [1.622, 5.434, 19.839], [8.234, 2.994, 7.575], [7.107, 10.447, 10.784], [9.153, 5.465, 6.845], [4.533, 7.62, 14.566], [6.67, 9.206, 13.515], [6.089, 9.77, 7.056], [5.798, 7.832, 13.544], [4.717, 0.709, 12.427], [8.081, 5.749, 9.163], [0.163, 8.889, 11.194], [0.113, 2.321, 11.077], [5.876, 3.805, 6.436], [10.015, 3.287, 15.394], [9.738, 7.563, 11.426], [6.537, 6.074, 15.68], [0.844, 3.771, 10.842], [10.291, 7.312, 8.158], [7.688, 7.738, 7.633], [4.943, 3.433, 7.746], [10.446, 0.697, 15.337], [8.811, 6.591, 7.966], [9.366, 3.856, 6.693], [3.839, 0.305, 6.391], [3.889, 8.235, 11.006], [5.399, 0.698, 6.788], [2.002, 4.178, 11.861], [0.139, 5.859, 13.45], [6.172, 5.971, 10.992], [3.31, 8.301, 13.715], [9.743, 6.053, 12.088], [6.89, 5.04, 12.169], [5.242, 8.067, 8.846], [7.356, 3.926, 11.017], [9.363, 1.852, 13.243], [3.756, 8.474, 9.417], [8.5, 3.417, 5.303], [6.584, 8.789, 8.223], [1.502, 2.378, 13.902], [10.224, 4.984, 10.966], [1.533, 9.385, 7.242], [3.312, 3.668, 7.536], [7.314, 9.8, 9.272], [7.322, 9.365, 12.022], [0.505, 9.265, 9.635], [5.182, 1.82, 7.978], [10.469, 2.024, 14.428], [5.979, 4.52, 13.354], [3.101, 2.112, 14.338], [1.046, 8.33, 8.421], [1.497, 8.452, 11.981], [8.435, 9.68, 23.162], [4.937, 0.615, 24.69], [6.535, 3.862, 18.91], [10.284, 8.107, 20.488], [1.472, 9.437, 20.942], [2.707, 6.313, 17.014], [5.032, 9.393, 21.017], [4.984, 1.85, 20.056], [10.06, 2.648, 20.581], [10.182, 5.548, 22.881], [1.43, 4.429, 23.166], [3.185, 0.292, 22.878], [3.183, 5.539, 22.872], [6.803, 6.485, 19.044], [10.185, 0.297, 22.87], [3.295, 0.917, 15.352], [9.873, 5.644, 15.486], [6.685, 7.015, 24.263], [1.433, 0.614, 24.691], [1.63, 6.904, 20.566], [1.727, 0.412, 19.377], [1.43, 3.056, 24.641], [4.132, 2.075, 13.036], [8.462, 9.12, 20.97], [4.93, 3.057, 24.644], [5.017, 5.501, 19.308], [3.182, 3.013, 22.684], [4.954, 6.9, 20.797], [6.651, 2.8, 20.657], [8.432, 5.868, 24.697], [3.697, 7.034, 18.67], [3.096, 4.693, 19.747], [1.257, 5.666, 18.294], [3.238, 9.621, 18.982], [10.183, 8.271, 22.684], [6.684, 8.269, 22.68], [6.573, 8.165, 20.469], [10.184, 7.018, 24.269], [4.934, 5.866, 24.686], [6.131, 2.867, 15.95], [10.185, 3.021, 22.683], [0.986, 4.338, 20.882], [3.185, 7.012, 24.259], [3.184, 8.265, 22.676], [10.185, 1.764, 24.264], [6.686, 0.296, 22.873], [6.685, 1.762, 24.268], [3.273, 2.848, 20.579], [10.3, 1.084, 19.28], [8.435, 0.614, 24.69], [1.434, 9.679, 23.162], [3.184, 1.762, 24.269], [8.418, 5.069, 19.023], [8.19, 1.54, 20.567], [8.433, 8.309, 24.636], [3.366, 8.233, 20.428], [4.933, 8.307, 24.634], [8.436, 3.056, 24.638], [4.933, 4.424, 23.166], [6.685, 5.544, 22.874], [8.434, 4.431, 23.168], [1.376, 0.317, 17.401], [6.936, 8.993, 18.682], [5.055, 4.205, 21.075], [1.436, 8.308, 24.635], [4.935, 9.678, 23.162], [5.395, 0.504, 17.147], [5.396, 4.583, 15.265], [1.436, 5.867, 24.692], [10.091, 8.974, 18.667], [6.679, 3.017, 22.687], [1.551, 1.795, 20.936], [8.731, 5.52, 17.132], [8.385, 4.097, 20.999], [7.336, 7.627, 16.759], [8.424, 10.447, 19.115], [9.502, 7.573, 15.778], [6.868, 0.859, 15.769], [5.679, 0.064, 13.623], [10.164, 10.262, 11.865], [4.835, 8.295, 15.993], [10.254, 1.96, 17.239], [2.821, 2.084, 18.725], [9.76, 3.524, 18.773], [4.372, 4.864, 17.307], [7.466, 9.361, 14.912], [0.224, 9.221, 16.515], [4.823, 2.454, 17.741], [2.172, 4.945, 13.774], [3.548, 9.859, 16.817], [9.381, 6.468, 20.026], [8.447, 0.878, 17.191]]}, "structure_after_r2SCAN": {"cell_angstrom": [10.5, 10.5, 30.0], "elements": "O O Si O Si Si Si O O O O Si O O O O O O O Si O Si O Si O Si Si O O Si O Si O O O O O Si O O Si O Si Si O O Si O O O O Si Si O O O Si O Si O O O O O O O O Si O Si Si O Hf O O Hf O Hf O O Hf O Hf O O O O O Hf Hf O O Hf O O O O Hf O O Hf O O O O O O O Hf Hf O O O O Hf O Hf O Hf Hf O O Hf Hf Hf O O Hf O O Hf O Hf O O O O Hf O Hf O O O O O O Gd Lu O Lu O O O Lu O O O O Lu Gd Lu Lu O O", "tags": "01110001101101101001010101101101101111000100010111111011000110001001110122111111122221211221121121211211112212212122222112221121222221112211212111111111111111111111", "positions_angstrom": [[1.367, 3.552, 9.334], [8.315, 5.791, 12.682], [6.82, 4.963, 9.832], [2.283, 8.191, 16.487], [2.68, 0.043, 7.539], [1.785, 3.06, 7.838], [7.221, 2.867, 6.223], [3.45, 10.437, 12.232], [8.308, 1.167, 10.873], [1.906, 1.447, 7.771], [5.726, 0.674, 11.064], [3.086, 8.88, 12.238], [5.672, 4.278, 8.926], [1.516, 5.57, 15.611], [4.058, 6.197, 14.825], [3.459, 10.0, 8.885], [3.549, 3.734, 14.8], [0.466, 3.497, 6.913], [2.461, 7.602, 8.865], [9.667, 1.318, 11.736], [6.526, 1.433, 5.822], [1.843, 5.422, 19.73], [8.234, 2.994, 7.575], [7.195, 10.499, 10.753], [9.153, 5.465, 6.845], [4.703, 7.677, 14.525], [6.817, 9.244, 13.465], [6.089, 9.77, 7.056], [5.943, 7.868, 13.479], [4.839, 0.747, 12.425], [8.081, 5.749, 9.163], [0.206, 8.919, 11.207], [0.237, 2.347, 11.155], [5.876, 3.805, 6.436], [10.25, 3.299, 15.361], [9.818, 7.57, 11.414], [6.712, 6.08, 15.649], [0.925, 3.802, 10.86], [10.291, 7.312, 8.158], [7.688, 7.738, 7.633], [4.943, 3.433, 7.746], [10.607, 0.689, 15.288], [8.811, 6.591, 7.966], [9.366, 3.856, 6.693], [3.839, 0.305, 6.391], [3.901, 8.243, 11.001], [5.399, 0.698, 6.788], [2.114, 4.276, 11.824], [0.236, 5.861, 13.398], [6.191, 5.998, 10.971], [3.422, 8.271, 13.683], [9.801, 6.06, 12.062], [6.935, 5.09, 12.147], [5.242, 8.067, 8.846], [7.374, 3.947, 11.012], [9.432, 1.868, 13.264], [3.756, 8.474, 9.417], [8.5, 3.417, 5.303], [6.584, 8.789, 8.223], [1.654, 2.287, 13.804], [10.272, 4.98, 10.952], [1.533, 9.385, 7.242], [3.312, 3.668, 7.536], [7.314, 9.8, 9.272], [7.451, 9.418, 11.974], [0.505, 9.265, 9.635], [5.182, 1.82, 7.978], [10.631, 2.018, 14.379], [6.016, 4.592, 13.327], [3.24, 2.211, 14.308], [1.046, 8.33, 8.421], [1.548, 8.544, 12.016], [8.651, 9.646, 23.038], [5.153, 0.581, 24.565], [6.747, 3.868, 18.804], [10.507, 8.074, 20.38], [1.679, 9.41, 20.834], [2.935, 6.343, 16.926], [5.239, 9.373, 20.913], [5.146, 1.875, 19.958], [10.251, 2.627, 20.477], [10.399, 5.514, 22.756], [1.647, 4.395, 23.042], [3.401, 0.258, 22.753], [3.4, 5.505, 22.747], [7.045, 6.47, 19.035], [10.401, 0.263, 22.745], [3.517, 1.136, 15.453], [10.092, 5.657, 15.433], [6.901, 6.981, 24.138], [1.649, 0.58, 24.566], [1.856, 6.895, 20.446], [1.91, 0.393, 19.302], [1.646, 3.022, 24.516], [4.282, 2.12, 13.024], [8.686, 9.088, 20.866], [5.146, 3.023, 24.52], [5.241, 5.504, 19.225], [3.399, 2.979, 22.56], [5.148, 6.896, 20.698], [6.836, 2.799, 20.536], [8.648, 5.834, 24.572], [3.932, 7.046, 18.569], [3.333, 4.709, 19.669], [1.513, 5.64, 18.172], [3.452, 9.648, 18.889], [10.4, 8.236, 22.559], [6.9, 8.235, 22.555], [6.78, 8.15, 20.377], [10.401, 6.984, 24.144], [5.15, 5.832, 24.561], [6.299, 2.862, 15.823], [10.401, 2.987, 22.558], [1.235, 4.3, 20.773], [3.401, 6.978, 24.134], [3.4, 8.231, 22.551], [10.402, 1.73, 24.14], [6.902, 0.262, 22.748], [6.901, 1.728, 24.143], [3.429, 2.853, 20.472], [10.502, 1.072, 19.193], [8.652, 0.58, 24.566], [1.65, 9.645, 23.037], [3.401, 1.728, 24.144], [8.632, 5.046, 18.927], [8.372, 1.538, 20.43], [8.65, 8.275, 24.511], [3.584, 8.227, 20.311], [5.15, 8.273, 24.509], [8.652, 3.022, 24.513], [5.15, 4.39, 23.041], [6.901, 5.51, 22.75], [8.651, 4.397, 23.043], [1.576, 0.291, 17.321], [7.153, 9.002, 18.62], [5.282, 4.204, 20.969], [1.652, 8.274, 24.51], [5.152, 9.644, 23.037], [5.629, 0.483, 17.058], [5.548, 4.609, 15.252], [1.652, 5.833, 24.567], [10.314, 8.966, 18.572], [6.895, 2.983, 22.562], [1.747, 1.759, 20.858], [8.961, 5.545, 17.063], [8.591, 4.08, 20.89], [7.576, 7.67, 16.683], [8.654, 10.425, 19.04], [9.716, 7.592, 15.679], [7.105, 0.887, 15.722], [5.805, 0.079, 13.6], [10.207, 10.29, 11.872], [5.031, 8.401, 15.914], [10.47, 1.939, 17.181], [2.942, 2.098, 18.639], [9.979, 3.509, 18.686], [4.558, 4.866, 17.225], [7.655, 9.399, 14.834], [0.444, 9.207, 16.438], [4.962, 2.429, 17.636], [2.371, 5.139, 13.67], [3.739, 9.912, 16.758], [9.68, 6.416, 19.884], [8.646, 0.898, 17.153]]}, "run_times": ["melt and quench of 2 cells with the learned potential PET-MAD, 64 runs (164 atoms): 4,223 to 5,994 s each on 4 vCPUs (AMD EPYC).", "r²SCAN relaxation in VASP, 128 runs (164 atoms): 2,207 to 19,687 s each on 16 vCPUs (AMD EPYC, Intel Xeon).", "HSE06 single point in VASP, 4 runs (164 atoms): 1,446 to 2,193 s each on 16 vCPUs (AMD EPYC)."]}